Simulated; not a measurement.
{"fragment": "SiH3", "formula": "SiH3", "covered_by": "Ni*, 9 in the cell, or 7.8 a nm²", "face": "NiSi(111)", "about": "Part of a network of reactions for the thermal atomic layer deposition of NiSi on itself. The slab was cut from the crystal at rev-vdW-DF2's lattice (a = 5.156, b = 3.364, c = 5.600 Å), and is 8.2 Å thick, with its lowest 57% of atoms held and Ni and Si outermost. In rev-vdW-DF2 it had the lowest surface energy, by only 1 to 3%, of 39 endings of 9 low-index faces that aren't polar, each in its smallest cell, at chemical potentials midway between those of the film's equilibria with its two neighbouring solids. In rev-vdW-DF2's tests of this slab with Cl, CO and an adatom, a finer k-mesh than the energies' moved an energy of adsorption by up to 0.01 eV (0.8%), a wider cell (where the site was the same) by 0.009 eV (0.7%), and more held layers by 0.03 eV (2.3%), where the percentages are of those energies' mean size.", "method": "Plane-wave PAW DFT in our DFT code. rev-vdW-DF2 made the structures and vibrations, from starts that learned potentials proposed, and r²SCAN+rVV10, optB88-vdW and RPBE are single points on those structures. optB88-vdW is close kin to rev-vdW-DF2, so their agreement shows little. RPBE has no dispersion, so it binds large fragments too weakly, to the slab and to each other. A star marks what is adsorbed. Energies are electronic, with no zero-point energy unless they say so. PET-MAD ran with D3 dispersion. The slab is Ni42Si48, with its lowest 51 atoms held, in a cell of 1.16 nm² by 25 Å, with a dipole correction. Its k-mesh is 2×2 shifted for structures and 3×3 shifted for energies, which are extrapolated from a Gaussian smearing of 0.2 eV. Each energy had a search for lower electronic states. rev-vdW-DF2's also tested for a magnet, and the other methods have spin only where it found one. But r²SCAN+rVV10, which favours magnets, was tried with spin on this layer in any case. In a bond or a structure the slab's atoms are marked (s) and the layer's (l), and z is from the slab's highest atom under the layer alone. Atoms count as bonded within 1.22 times the sum of their covalent radii plus 0.1 Å, and hollows of different stacking aren't told apart. Wavenumbers are with the slab held still, so by the reduced mass the stretch of a bond to one of its atoms is too low, by up to about half where that atom is much the lighter. The layer is held still too, so the stretch of a heavy atom's bond to one of its light atoms can be several times too low. The layer serves as the surface. Its atoms stay near their places in the lowest arrangement found in which all touch the slab, and none of the slab's moves by over about 1.8 Å. Each energy is taken against that layer alone. Whatever the equation names is added to the whole layer. Whether such a layer would form, or last at a process's temperature, isn't tested here.", "the_layer_alone_in_rev-vdW-DF2": {"copies_by_their_bonds": {"Ni to 1 Ni and 3 Si": 6, "Ni to 2 Ni and 3 Si": 3}, "contacts_of_bonding_length_between_copies": {"Ni–Ni": 9}}, "known_errors": ["Against 9 binding energies of H, O and small molecules on Ru, Rh and Ir, derived from measurements, the mean absolute error was 0.33 eV (29% of the mean size) in rev-vdW-DF2, 0.49 (43%) in r²SCAN+rVV10, 0.33 (29%) in optB88-vdW and 0.29 (25%) in RPBE. In rev-vdW-DF2, all of them were too strong. RPBE's error is mostly that of NH₃ and two alkanes, which it binds too weakly or not at all. In rev-vdW-DF2, 7 differences between them of over 0.2 eV (0.61 on average) were 25% off, and 100% had the right sign. So rev-vdW-DF2 missed our pass mark (0.2 eV and 25%, with differences under 50% off and 85% right in sign). Trends between faces are barely tested. No measured case had a halogen, a precursor or a large ligand, or was on Mo or a compound.", "That check is of clean faces. Among spectators only two values were checked, water's binding among O on Ru and CO's barrier to burning among O on Rh (with 0.44 of a layer, against the measured 0.5), and the mean absolute error was 0.18 eV (20% of the mean size) in rev-vdW-DF2, 0.33 (37%) in r²SCAN+rVV10, 0.18 (21%) in optB88-vdW and 0.27 (30%) in RPBE. These are too few for a pass.", "A lower arrangement may exist. A fragment that is no step's reactant has seldom had such a start.", "Of 161 random states and tops on covered faces, a search twice as long from another seed found one lower by over 0.1 eV for 29 (18%), by 1.12 eV at most, and only a higher one for 25. It found one for 1 of the 2 that had none.", "In 14 random cases with no spin in the narrower cells, VASP's r²SCAN+rVV10 gave the saddles' heights over their two ends within 0.008 eV of this program's on average (1.0% of their mean size), and 0.04 eV at worst."], "search": "The learned potential PET-MAD relaxed 32 starts, and then 16 changes to the lowest. Another learned potential relaxed the lowest again, with more starts. DFT relaxed 5 of the proposed structures.", "reaction": "SiH4(g) → SiH3* + 0.5 H2(g)", "its_energy_eV": {"covered": {"rev-vdW-DF2": -1.62, "r²SCAN+rVV10": -1.89, "optB88-vdW": -1.54, "RPBE": -1.12, "range": "0.77 eV, 50% of their mean size (0.35 eV without RPBE)", "signs": "agree"}, "clean": {"rev-vdW-DF2": -0.88, "r²SCAN+rVV10": -0.97, "optB88-vdW": -0.89, "RPBE": -0.53}}, "rise_from_the_clean_face_eV": {"rev-vdW-DF2": -0.74, "r²SCAN+rVV10": -0.92, "optB88-vdW": -0.66, "RPBE": -0.59, "range": "0.33 eV, 45% of their mean size (0.26 eV without RPBE)", "signs": "agree"}, "in_rev-vdW-DF2": {"bonded": "Si to 2 Ni; H to 1 Ni", "bonded_on_the_clean_face": "Si to 1 Si", "bonds_to_the_slab_Å": {"Si1–Ni(l)": [2.26, 2.28], "H2–Ni(l)": [1.61]}, "own_bonds_Å": {"Si1–H2": 1.75, "Si1–H3": 1.5, "Si1–H4": 1.5}, "bader_charge_e": 0.1, "bader_charges_e": {"Si1": 1.82, "H2": -0.44, "H3": -0.64, "H4": -0.65}, "work_function_eV": {"the_layer_alone": 4.85, "with_it": 4.89}, "wavenumbers_cm-1": "65 158 304 383 455 553 672 874 922 1484 2115 2130", "structure_Å": "Si1 0.00 0.00 2.53; H2 0.04 1.67 2.02; H3 0.90 0.13 3.72; H4 -1.41 -0.09 3.02; Ni(l) 0.29 1.09 0.55; Ni(l) 0.83 -1.28 0.86"}, "doubts": ["Some of these results are doubtful; see the notes after them."], "notes_on_the_results": {"doubts": ["In rev-vdW-DF2 1 of 5 starts of SiH3* didn't stay as they were. The lowest of those became SiH2* + H*, 0.07 eV below the given state, which may be short-lived."]}, "run_times": ["a search for a fragment's layers with the learned potential PET-MAD (117 atoms): 2,787 s on 16 vCPUs (AMD EPYC).", "anneals by molecular dynamics, and relaxations with a learned potential, and not DFT (99 atoms): 106 s on one shared H100.", "relaxations with a learned potential, and not DFT, 2 runs (99 to 103 atoms): 1 to 15 s each on one shared H100.", "rev-vdW-DF2 relaxation of a slab in our DFT code, 10 runs (99 to 103 atoms): 80 to 295 s each on 16 vCPUs (AMD EPYC, Intel Xeon).", "rev-vdW-DF2 single point on a slab in our DFT code, with a search for lower electronic states, 3 runs (99 to 103 atoms): 52 to 388 s each on 16 vCPUs (AMD EPYC, Intel Xeon).", "a search for a fragment's poses with the learned potential PET-MAD (103 atoms): 296 s on 16 vCPUs (Intel Xeon).", "r²SCAN+rVV10 single point on a slab in our DFT code, with a search for lower electronic states, 3 runs (99 to 103 atoms): 136 to 349 s each on 16 vCPUs (AMD EPYC).", "optB88-vdW single point on a slab in our DFT code, with a search for lower electronic states, 2 runs (99 to 103 atoms): 50 to 61 s each on 16 vCPUs (AMD EPYC).", "RPBE single point on a slab in our DFT code, with a search for lower electronic states, 2 runs (99 to 103 atoms): 71 to 144 s each on 16 vCPUs (AMD EPYC, Intel Xeon).", "rev-vdW-DF2 force constants of an adsorbate by finite differences in our DFT code (103 atoms): 325 s on 16 vCPUs (AMD EPYC).", "r²SCAN+rVV10 single point on a slab in our DFT code, with a search for lower electronic states (103 atoms): 245 s on 32 vCPUs (AMD EPYC)."]}